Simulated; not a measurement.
{"film": "amorphous Ga–Zn oxide (Ga:Zn = 2:1)", "defect": "one added H", "method": "Plane-wave PAW DFT in VASP 6.6.1, with the potentials In_d, Ga_d_GW, Zn, O and H, at 450 eV, in a periodic amorphous cell of about 72 metal atoms, made self-consistent at the one k-point (¼, ¼, ¼). Each run begins with a rough one in PBEsol, which in a charged cell gives a BRMIX warning, as it starts from neutral atoms. Every run is a single point at a structure that r²SCAN relaxed in our DFT code, in a cell that a learned potential had quenched. A defect's structure is a minimum from a search about one site. It needn't be the lowest there, nor its charge the stable one. The cell has one defect for about 100 O, and a uniform background cancels any charge. Its O are matched to the perfect film's by the least movement, which also names any vacant site, and a distance from the defect is from the nearest of that site and its H. r²SCAN and LAK are meta-GGAs, and HSE06 is a screened hybrid. A shift is a core electron's binding energy, as XPS sees it, less its element's mean in the perfect cell. An initial-state shift has no hole, and is that of the depth of r²SCAN's 1s level, for the metals too. A shift with the hole comes from the cost in total energy of taking an electron from one atom's O 1s, In 3d, Ga 2p or Zn 2p shell and out of the cell, while the valence electrons relax, without spin, and the atoms and the other core electrons are held. That cost less the 1s level's depth is set against its mean over eight O, or two atoms of that metal, drawn at random from the perfect cell, and the difference is added to the initial-state shift. A defect's cell is aligned with the perfect one on the levels of the half of the atoms that lie furthest from the defect. The atoms described are any hydroxyl's O, the nearest metal to any H on metal and, where electrons are trapped, the nearby metal or pair of metals whose spheres gain most s electrons in r²SCAN. Beside an H, those must also match the metals that hold the electrons in our DFT code. If that leaves no O or no metal, the most changed one is added, which is that within 4 Å whose 1s level the defect moves most, up or down. In, Ga and Zn count as bonded to O within 2.65, 2.35 and 2.5 Å, and to H within 2.45, 2.2 and 2.25, and H to O within 1.3.", "film's_making": "The film is modelled by 8 cubic, periodic and stoichiometric cells of 168 atoms, with no surface and no hydrogen of their own. A learned potential cooled each from a melt, at 10 K/ps from 1,900 to 700 K, at no pressure. r²SCAN relaxed the cells to zero pressure, though a cube keeps a shear stress of about 1 GPa, and aged them: it put a vacancy (neutral, and +2) or a proton at each O, or a hydride beside each metal atom, relaxed, undid that and relaxed again, and kept any form that was over 0.04 eV lower with no O–O or metal–metal bond. A wider search can still find lower ones. A sputtered or ALD film isn't made so, and its structure may differ.", "known_errors": "An initial-state shift can have the wrong sign beside a defect: in our first 450 or so defects, r²SCAN's hole added 0.4 to 1.0 eV at a hydroxyl, and took 0.3 to 1.0 eV from a metal with trapped electrons, 0.2 ± 0.1 from a hydride's metal and 0.1 ± 0.2 from an O beside a vacancy. Beside a charged defect that was alone, with no free carriers, the shifts would be roughly 0.2 eV higher for each positive charge and lower for each negative one, which can be 100% of them, and that isn't added. The few drawn atoms leave the zero of the shifts with a hole unsure by about 0.04 eV, or 8% of a shift of 0.5 eV. In five defects' cells, a cutoff of 600 eV or four k-points moved r²SCAN's shifts by at most 0.01 eV, or 2% of their mean size. Between gases, such shifts were within about 5% of those of PySCF with all electrons, though each metal had only two or three gases. No larger cell was tried, and no second code has repeated a film.", "lab_check": "Against hydroxyls' measured O 1s shifts in eight crystalline hydroxides and oxyhydroxides, r²SCAN's were 14% (0.16 eV) off on average, mostly too small, which passes our bar of 25%. LAK's and HSE06's were 12% off. In amorphous InGaZnO₄, ZnGa₂O₄ and ZnAl₂O₄, seven separations of O 1s from a metal's line, less the same in that metal's own oxide, were 92% (0.23 eV) off in r²SCAN, which misses that bar, though the sources themselves scatter by 0.1 to 0.3 eV. The shifts of metal–metal bonds in GaSe and InSe had the right sign and were 33% too small, but are too few for a test. No shift at a vacancy or a hydride was checked.", "series": "XPS shifts: added H atoms in amorphous Ga–Zn oxide (Ga:Zn = 2:1)", "cell": {"name": "cell 8, site 160", "atoms_with_no_defect": "Ga48 Zn24 O96", "side_Å": 12.94, "film's_density_g/cm³": 5.08}, "charge": "+1", "hydrogen_is": "a hydroxyl", "atoms_within_4_Å_of_the_defect_or_described_below,_by_their_numbers_in_this_cell,_xyz_in_Å": "H 168: 0.00 0.00 0.00; O 101: -0.46 0.87 -0.03; O 136: 1.06 -1.10 0.53; Ga 20: -1.13 1.17 1.67; Ga 46: 2.29 -0.22 -0.57; O 74: 1.50 0.66 -1.94; Ga 6: 0.43 2.10 -1.47; Zn 69: -0.41 -2.57 0.17; Zn 58: 1.22 -1.36 2.43; O 100: -1.71 -2.26 -1.19; O 82: 0.27 1.51 2.81; O 167: -1.19 -2.47 1.95; O 99: -2.51 0.21 2.36; O 143: 1.54 3.10 -0.28; O 139: -1.58 2.91 1.17; O 133: -1.27 2.64 -1.95; O 160: 0.50 -2.08 -2.96; Zn 60: 0.87 -0.34 -3.61; O 119: 3.65 0.82 0.12; Ga 14: -2.44 2.81 -0.56; O 151: 3.21 -1.73 -1.02; Ga 28: -2.78 -1.60 2.07; Zn 50: 1.06 3.09 1.99; O 91: 1.07 -3.74 -0.20; Ga 0: 2.66 -2.93 0.31; O 125: -3.66 1.52 -0.20", "atoms": [{"line": "O 1s of atom 101", "is": "a hydroxyl's O", "neighbours_(and_how_many_O_each_metal_has)": "Ga at 1.85 Å (4 O), Ga at 2.09 Å (5 O); H at 0.987 Å", "from_the_defect_Å": 0.99, "in_the_perfect_film": "Ga at 1.82 Å (4 O), Ga at 1.89 Å (5 O), Ga at 2.00 Å (5 O)", "moved_from_there_Å": 0.85, "initial-state_shift_in_r²SCAN_eV": 0.4, "of_which_the_change_from_the_perfect_film_eV": 0.62, "shift_with_the_hole_eV": {"r²SCAN": 0.91, "LAK": 1.02, "HSE06": 0.92}}, {"line": "Ga 2p of atom 0", "is": "the most changed metal within 4 Å", "neighbours": "O at 1.83, 1.85, 1.87 and 1.88 Å; nearest metal Ga at 2.87 Å", "from_the_defect_Å": 3.97, "in_the_perfect_film": "O at 1.87, 1.90, 1.90, 1.94 and 2.03 Å; nearest metal Ga at 2.88 Å", "moved_from_there_Å": 0.17, "initial-state_shift_in_r²SCAN_eV": 0.08, "of_which_the_change_from_the_perfect_film_eV": 0.37, "shift_with_the_hole_eV": {"r²SCAN": 0.07, "LAK": 0.09, "HSE06": 0.06}}], "other_atoms_within_4_Å": {"columns": "the atom (and its neighbours), its distance from the defect in Å, its initial-state shift in r²SCAN, and the change in that from the perfect film, in eV", "rows": ["O 136 (GaZn2, was Ga2Zn2) 1.62 0.21 0.39", "Ga 20 (4 O) 2.33 0.24 0.08", "Ga 46 (4 O, was 5 O) 2.37 0.22 0.25", "O 74 (Ga2Zn) 2.53 0.17 0.31", "Ga 6 (5 O) 2.60 0.26 0.30", "Zn 69 (4 O) 2.60 0.10 0.27", "Zn 58 (3 O) 3.04 0.83 0.06", "O 100 (Ga2Zn) 3.07 0.10 -0.02", "O 82 (Ga2Zn) 3.20 0.42 0.13", "O 167 (GaZn2) 3.37 0.17 0.24", "O 99 (Ga2Zn) 3.45 0.29 0.12", "O 143 (Ga2Zn2, was Ga2Zn) 3.47 0.96 0.81", "O 139 (Ga3) 3.51 0.29 0.05", "O 133 (Ga2Zn) 3.52 0.02 -0.24", "O 160 (Ga2Zn) 3.65 -0.19 -0.03", "Zn 60 (4 O) 3.72 -0.38 0.08", "O 119 (Ga3) 3.74 0.50 0.12", "Ga 14 (4 O) 3.76 -0.24 -0.07", "O 151 (Ga3) 3.79 0.43 0.46", "Ga 28 (4 O) 3.81 0.29 0.15", "Zn 50 (4 O, was 3 O) 3.83 0.21 -0.37", "O 91 (Ga2Zn) 3.89 0.21 0.46", "O 125 (GaZn2) 3.97 -0.51 -0.08"]}, "initial-state_shifts_in_r²SCAN_of_the_cell's_95_O_other_than_a_hydroxyl's": {"mean_change_from_the_perfect_film_of_the_14_within_4_Å_eV": 0.2, "greatest_eV": {"here": 0.96, "at_the_same_sites_in_the_perfect_film": 0.85}, "number_over_+0.8_eV": {"here": 2, "at_the_same_sites_in_the_perfect_film": 1}}, "rough_addition_to_the_shifts_beside_the_defect_if_it_were_alone,_with_no_background_or_free_carriers,_as_a_point_charge_in_the_film's_calculated_static_permittivity_eV": 0.25, "mean_seconds_for_one_hole_on_16_vCPUs,_with_the_last_two_starting_from_r²SCAN's_orbitals": {"the start in PBEsol": 238, "r²SCAN": 298, "LAK": 260, "HSE06": 2314}, "run_times": ["r²SCAN ground state, with core levels and field gradients, in VASP, 2 runs (168 to 169 atoms): 588 to 736 s each on 16 vCPUs (AMD EPYC).", "single points with a core hole in r²SCAN, then LAK, then HSE06, in VASP, 2 runs (169 atoms): 2,941 to 3,279 s each on 16 vCPUs (Intel Xeon).", "LAK ground state, with core levels and field gradients, in VASP (169 atoms): 568 s on 16 vCPUs (AMD EPYC).", "HSE06 ground state, with core levels and field gradients, in VASP (169 atoms): 3,114 s on 16 vCPUs (Intel Xeon)."]}